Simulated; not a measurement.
{"formula": "Ba2RhZn6", "space_group": "P-3m1", "property": "relaxed structure and formation energy", "method": {"name": "r²SCAN", "program": "dft", "known_error": "On alloys and other crystals with few anions or none in our tests, it missed measured formation enthalpies by 0.05 eV per atom and volumes by 1.5% on average. Its competing phases and elements may have used any of our builds. Put on one zero, their energies agreed within 0.13 meV per atom in nine of ten, but about one magnetic run in fifty ended in another state."}, "notes": ["A learned potential took the relaxation's first steps, and DFT finished it. No distortion of lower symmetry was looked for, except any that an order of spins or orbitals brings, so the crystal may be unstable against one.", "The hull is built from a list of measured and predicted phases of these elements, in the same method. Most of those were relaxed by a learned potential and then loosely by DFT, which in a few left the potential's cell as it was.", "In our tests the cohesive energies of 22 transition metals missed by 0.4 eV per atom on average, and a compound carries its elements' errors in proportion.", "The states at the Fermi level are averaged over about 0.1 eV.", "The formation energy is relative to bcc Ba, fcc Rh and hcp Zn.", "Our list of phases has no other structure of this formula, so none was compared."], "structure": {"cell": {"a": 6.469, "c": 5.797}, "sites": [["Ba", "2d", "1/3", "2/3", 0.1723], ["Rh", "1a", 0, 0, 0], ["Zn", "6i", 0.1487, 0.8513, 0.675]], "relaxed_in": "r²SCAN", "before_relaxation": {"source": "a calculated one from the Alexandria database", "space_group": "P-3m1", "cell": {"a": 6.492, "c": 5.841}, "sites": [["Ba", "2d", "1/3", "2/3", 0.1704], ["Rh", "1a", 0, 0, 0], ["Zn", "6i", 0.1539, 0.8461, 0.6758]]}}, "values": {"formation_energy_eV_per_atom": -0.199, "energy_above_hull_meV_per_atom": 130, "cohesive_energy_eV_per_atom": 2.24, "band_gap_eV": 0.0, "states_at_fermi_level_per_eV_per_atom": 0.49, "unenhanced_sommerfeld_coefficient_mJ_per_K2_per_mol_of_atoms": 1.15, "density_g_per_cm3": 6.08, "volume_Å3_per_atom": 23.35, "magnetic_order": "none", "dimensions_of_bonding": 3, "is_polar": false, "nearest_neighbours_Å": {"Rh–Zn": 2.52, "Ba–Zn": 3.36}, "neighbours": {"Ba": "12 Zn (6 at 3.36, 3 at 3.55 and 3 at 3.57 Å)", "Rh": "6 Zn at 2.52 Å", "Zn": "1 Rh at 2.52 Å, 4 Zn (2 at 2.63 and 2 at 2.89 Å) and 4 Ba (2 at 3.36, 1 at 3.55 and 1 at 3.57 Å)"}, "shortest_distances_of_other_pairs_Å": {"Ba–Rh": 3.87}, "lowest_mixture_of_other_formulas": [{"formula": "BaRhZn3", "space_group": "Imma", "share_of_atoms": 0.556, "formation_energy_eV_per_atom": -0.397, "structure_is_from": "OQMD"}, {"formula": "BaZn5", "space_group": "Cmcm", "share_of_atoms": 0.286, "formation_energy_eV_per_atom": -0.26, "structure_is_from": "the Materials Project"}, {"formula": "Ba2Zn3", "space_group": "Immm", "share_of_atoms": 0.159, "formation_energy_eV_per_atom": -0.215, "structure_is_from": "Alexandria"}], "energy_above_that_mixture_meV_per_atom": 130}, "notes_on_the_results": {"notes": ["No lower state came from starting with parallel spins."]}, "run_times": {"relaxation_and_ground_state": ["The learned potential PET-MAD, first guess at the structure, which DFT may not use (9 atoms): 11 s on 4 vCPUs (Intel Xeon).", "r²SCAN single point, 5 runs (9 atoms): from 9 s (180 k-points, light settings) to 20 s (48 k-points, spin-polarised) on 4 vCPUs (Intel Xeon), summing to 77 s.", "r²SCAN relaxation, 2 runs (9 atoms): 8 s (180 k-points, 5 steps) and 19 s (486 k-points, 4 steps) on 16 vCPUs.", "r²SCAN single point with band energies (9 atoms, 252 k-points, bands at 131 k-points): 11 s on 16 vCPUs (Intel Xeon).", "Together these used 16 vCPU-minutes."]}}